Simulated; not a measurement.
{"formula": "LiAgRhF6", "space_group": "P-31c", "property": "relaxed structure and formation energy", "method": {"name": "r²SCAN", "program": "dft", "known_error": "On oxides and halides in our tests, it missed measured formation enthalpies by 0.07 eV per atom and volumes by 1% on average. Its competing phases and elements may have used any of our builds. Put on one zero, their energies agreed within 0.13 meV per atom in nine of ten, but about one magnetic run in fifty ended in another state."}, "notes": ["A learned potential took the relaxation's first steps, and DFT finished it. No distortion of lower symmetry was looked for, except any that an order of spins or orbitals brings, so the crystal may be unstable against one.", "The hull is built from a list of measured and predicted phases of these elements, in the same method. Most of those were relaxed by a learned potential and then loosely by DFT, which in a few left the potential's cell as it was.", "In our tests the cohesive energies of 22 transition metals missed by 0.4 eV per atom on average, and a compound carries its elements' errors in proportion.", "The states at the Fermi level are averaged over about 0.1 eV.", "The formation energy is relative to bcc Li, fcc Ag, fcc Rh and F₂ molecules.", "Our list of phases has no other structure of this formula, so none was compared.", "Without a U, r²SCAN can turn an insulating oxide or halide with moments into a metal.", "The calculation leaves out spin–orbit coupling, which is strong on Rh, and can change or remove the moments, and with them the order and any gap.", "r²SCAN can give a metal moments that are too large, or that the real one lacks, and can choose the wrong order."], "caution": "Some of these results are doubtful; see the notes after them.", "structure": {"cell": {"a": 5.168, "c": 9.814}, "sites": [["Li", "2c", "1/3", "2/3", 0.25], ["Ag", "2b", 0, 0, 0], ["Rh", "2d", "2/3", "1/3", 0.25], ["F", "12i", 0.0109, 0.3657, 0.6398]], "relaxed_in": "r²SCAN", "before_relaxation": {"source": "a calculated one from the Alexandria database", "space_group": "P-31c", "cell": {"a": 5.285, "c": 10.056}, "sites": [["Li", "2c", "1/3", "2/3", 0.25], ["Ag", "2b", 0, 0, 0], ["Rh", "2d", "2/3", "1/3", 0.25], ["F", "12i", 0.0135, 0.3668, 0.641]]}}, "values": {"formation_energy_eV_per_atom": -1.992, "energy_above_hull_meV_per_atom": 0, "cohesive_energy_eV_per_atom": 3.68, "band_gap_eV": 0.0, "states_at_fermi_level_per_eV_per_atom": 0.38, "unenhanced_sommerfeld_coefficient_mJ_per_K2_per_mol_of_atoms": 0.89, "density_g_per_cm3": 4.85, "volume_Å3_per_atom": 12.61, "magnetic_order": "ferromagnetic", "kind_of_order_is_decided_in_this_method": true, "net_moment_μB_per_formula_unit": 1.0, "dimensions_of_bonding": 3, "is_polar": false, "nearest_neighbours_Å": {"Rh–F": 1.94, "Li–F": 2.02, "Ag–F": 2.31}, "neighbours": {"Li": "6 F at 2.02 Å [LiF₆ octahedron, angles 80 to 94°]", "Ag": "6 F at 2.31 Å [AgF₆ octahedron]", "Rh": "6 F at 1.94 Å [RhF₆ octahedron, angles 84 to 92°]", "F": "1 Rh at 1.94 Å, 1 Li at 2.02 Å and 1 Ag at 2.31 Å"}, "shortest_distances_of_other_pairs_Å": {"Li–Rh": 2.98, "Li–Ag": 3.86, "Ag–Rh": 3.86}, "lowest_mixture_of_other_formulas": [{"formula": "Ag2RhF6", "space_group": "P4_2/mnm", "share_of_atoms": 0.5, "formation_energy_eV_per_atom": -1.543, "structure_is_from": "OQMD"}, {"formula": "Li2RhF6", "space_group": "P4_2/mnm", "share_of_atoms": 0.5, "formation_energy_eV_per_atom": -2.425, "structure_is_from": "the Materials Project"}], "energy_above_that_mixture_meV_per_atom": -8}, "notes_on_the_results": {"notes": ["Through its 6 F, Li shares edges with 3 Rh, and corners with 6 Ag. Through its 6 F, Ag shares corners with 6 Li and 6 Rh. Through its 6 F, Rh shares edges with 3 Li, and corners with 6 Ag.", "The relaxed crystal is itself among the listed phases, one from Alexandria.", "The Ag and Rh ions lie on a symmetry axis and, by a rough count from the net moment, may have their d level partly filled, and no run started from a Jahn–Teller distortion that alternates from ion to ion. So r²SCAN could have missed a gap that needs such a distortion, or an order of the orbitals or charges."]}, "run_times": {"relaxation_and_ground_state": ["The learned potential PET-MAD, first guess at the structure, which DFT may not use (18 atoms): 9 s on 4 vCPUs (Intel Xeon).", "r²SCAN single point, 4 runs (18 atoms): from 17 s (48 k-points, spin-polarised) to 32 s (150 k-points, spin-polarised, light settings) on 4 vCPUs (Intel Xeon), summing to 86 s.", "r²SCAN single point, 8 runs (spin-polarised): from 8 s (18 atoms, 192 k-points, light settings) to 34 s (36 atoms, 96 k-points, light settings) on 16 vCPUs, summing to 2.5 min.", "r²SCAN relaxation, 6 runs (spin-polarised): from 18 s (18 atoms, 256 k-points, 6 steps) to 3.2 min (36 atoms, 90 k-points, 11 steps) on 16 vCPUs, summing to 10 min.", "r²SCAN single point with band energies, 2 runs (18 atoms, 500 k-points, spin-polarised): 12 s (bands at 39 k-points) and 23 s (bands at 144 k-points) on 16 vCPUs (AMD EPYC).", "Together these used 3.7 vCPU-hours."]}}